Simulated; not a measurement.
{"formula": "Cu3AuGe", "space_group": "Cmcm", "property": "plasma frequency and Fermi velocity", "method": {"name": "r²SCAN", "program": "The DFT code and BoltzTraP2 26.3.1", "known_error": "In our tests on 28 metals, its plasma frequencies missed the measured ones by 13% in the median and were mostly too high, most of all in the magnets Fe and FeSn, at 1.7 and 2.6 times the measured."}, "notes": ["BoltzTraP2 interpolated the bands from 678 irreducible k-points. The sums over the Fermi surface are at 300 K, without spin–orbit coupling. The plasma frequency is Drude's, unscreened. All electrons are taken to have one mean free path λ, which isn't calculated. Correlations that make electrons heavier are left out."], "structure": {"cell": {"a": 3.899, "b": 13.075, "c": 5.408}, "sites": [["Cu", "4c", 0, 0.2024, 0.25], ["Cu", "8f", 0, 0.3817, 0.5028], ["Au", "4c", 0, 0.0064, 0.25], ["Ge", "4c", 0, 0.8082, 0.25]], "relaxed_in": "r²SCAN", "starting_structure": "a calculated one from the Alexandria database"}, "values": {"plasma_frequency_eV": 6.34, "rms_fermi_velocity_1e5_m_per_s": 8.85, "resistivity_times_mean_free_path_1e-16_ohm_m2": 11.2, "lowest_plasma_frequency_eV": 6.0, "highest_plasma_frequency_eV": 6.52, "resistivity_times_mean_free_path_along_best_axis_1e-16_ohm_m2": 10.6, "resistivity_times_mean_free_path_along_worst_axis_1e-16_ohm_m2": 12.6}, "ground_state": {"method": "r²SCAN", "program": "dft", "energy_above_hull_meV_per_atom": 89, "magnetic_order": "none"}, "notes_on_the_results": {"notes": ["The plasma frequency is 6.52 eV along a, 6.48 along c and 6.00 along b, with a root mean square of 6.34. On their own k-mesh, these sums have 0.27 states per eV and atom at the Fermi level.", "The resistivity times λ is 10.6 × 10⁻¹⁶ Ω m² along c, 10.8 along a and 12.6 along b, with a harmonic mean of 11.2."]}, "run_times": {"this_property": ["r²SCAN single point with band energies, 5 runs (10 atoms, 320 k-points): from 9 s (bands at 268 k-points) to 27 s (bands at 320 k-points) on 16 vCPUs, summing to 75 s.", "BoltzTraP2, band interpolation and Boltzmann transport, 3 runs (10 atoms, 6 bands): from 12 s (108 irreducible k-points) to 13 s (268 irreducible k-points) on 4 vCPUs (AMD EPYC), summing to 37 s.", "Together these used 22 vCPU-minutes."]}}